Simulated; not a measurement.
{"formula": "CoAs2", "space_group": "P2_1/c", "property": "point defect", "of": {"defect": "Ge on As's site", "site": ["As", "4e", 0.3459, 0.6324, 0.1335]}, "method": {"name": "HSE06 supercell at one k-point, with the atoms held where r²SCAN left them after a search in PBEsol, and corrected for its size", "program": "VASP 6.6.1, with our DFT code for the band gap and the permittivities, our DFT code for the step to the valence-band top, and pydefect 0.10.1 for the correction", "known_error": "Only two deep acceptors' levels were checked, which were 0.06 and 0.13 eV deeper than measured. Any check of this hybrid's levels against measurement, here or in the notes, used r²SCAN's step from the supercell's highest filled level to the valence-band top. None was repeated with the hybrid's own step, which is used here. That step is calculated in our DFT code, and is taken to be the same in VASP."}, "notes": ["Only the nearest neighbours are listed, so longer bonds may be left out.", "HSE06 may make the gap of a non-magnetic compound of Co far too wide, as it does pyrite's by over 1 eV, so levels may lie nearer one edge or both than is given."], "caution": "Some of these results are doubtful; see the notes after them.", "structure": {"cell": {"a": 5.886, "b": 5.847, "c": 5.937, "beta": 115.78}, "sites": [["Co", "4e", 0.2286, 0.0012, 0.2157], ["As", "4e", 0.1571, 0.1344, 0.8259], ["As", "4e", 0.3459, 0.6324, 0.1335]], "relaxed_in": "r²SCAN", "starting_structure": "a measured one from the Crystallography Open Database"}, "values": {"host_band_gap_eV": 0.28, "stable_charges": [0, -1], "transition_levels": [{"charges": "0/-1", "above_valence_band_eV": null, "below_conduction_band_eV": null}]}, "ground_state": {"method": "r²SCAN", "program": "our DFT code", "energy_above_hull_meV_per_atom": 0, "magnetic_order": "none"}, "notes_on_the_results": {"notes": ["Charges from +1 to −1 were calculated, in a supercell of 72 atoms whose images lie 10.7 Å apart. There, at one mean-value k-point, away from Γ, VASP relaxed seven defect structures with PBEsol, and then, with r²SCAN, the best at each charge that the defect held. A relaxation stops, often at its first step in the second functional, once it is predicted to gain under 4 meV more in the first or 8 meV in the second, and that gain is counted. One that runs out of steps may have up to 50 meV left. The size correction (after Kumagai and Oba) uses a static permittivity of 32 to 39 by axis, from our DFT code's perturbation theory with r²SCAN. That functional gives this crystal a direct gap of only 0.30 eV, so the permittivity is a rough one, from a coarse k-mesh that avoids the points of high symmetry. Of two sites it is on the one that is lowest at a charge of −1, by 0.04 eV in PBEsol. Its other charges were started only there, and on another site its levels may differ.", "VASP then ran HSE06 on two of the defect's structures and on the perfect cell, with the atoms held. Those are the states that were stable in r²SCAN or might become so, and the hybrid hasn't tested any other charge. The valence-band top is the perfect cell's highest level, moved by HSE06's own step from its k-point to the true top, and the gap of 0.3 eV is HSE06's by our DFT code. The step from the perfect cell's highest filled level to the valence-band top is 0.18 eV, by two HSE06 runs in our DFT code on r²SCAN's structures: the perfect supercell at its one k-point, and the crystal's own cell on a k-mesh. Having only one k-point shifts that level, usually downwards through the exact exchange, and counting the step from it cancels that error.", "A carrier that is widely spread in r²SCAN isn't shown to be localised in the hybrid. In so small a cell its exchange with itself and the size correction then make its level too deep, so that isn't settled. In our tests such acceptors came out 0.15 to 0.35 eV deeper than measured.", "As the Fermi level rises through the gap, the defect's charge goes from 0 to −1. (0/−1) isn't settled, and came out 0.10 eV above the valence-band top and 0.18 eV below the conduction-band bottom. No positive state was found to be stable in the gap.", "Counting from the valence-band top, the study from r²SCAN's energies, in the same gap, has (0/−1) shallow, under 0.01 eV from the valence-band top by a hydrogen-like model.", "At a charge of −1, it has 3 Co at 2.38 to 2.44 Å and 1 As at 2.48 Å, where As had 3 Co at 2.39 Å and 1 As at 2.47 Å. At a charge of 0, with one unpaired electron, it has 3 Co at 2.37 to 2.46 Å and 1 As at 2.49 Å, where As had 3 Co at 2.39 Å and 1 As at 2.47 Å.", "The remaining notes are on the crystal's structure and ground state.", "In r²SCAN, a gap as narrow as this crystal's is often half the real one, or less."]}, "run_times": {"this_property": ["Our DFT code, r²SCAN single point (12 atoms, 48 k-points): 10 s on 4 vCPUs (AMD EPYC).", "Our DFT code, HSE06 single point with band energies, 2 runs (12 atoms, 96 k-points): 3.5 min (bands at 5 k-points) and 4.3 min (bands at 7 k-points) on 16 vCPUs (AMD EPYC).", "Our DFT code, r²SCAN single point with band energies (12 atoms, 5×5×5 k-mesh, bands at 4 k-points): 11 s on 4 vCPUs (AMD EPYC).", "Our DFT code, r²SCAN DFPT permittivity and Born charges with their ground state (12 atoms, 48 k-points): 5.2 min on 16 vCPUs (AMD EPYC).", "Our DFT code, r²SCAN DFPT Γ-point phonons with their ground state (12 atoms, 48 k-points): 21 min on 16 vCPUs (AMD EPYC).", "pydefect, finite-size charge corrections, 7 runs: 2 to 3 s each on 4 vCPUs (Intel Xeon), summing to 15 s.", "Our DFT code, HSE06 single point of the perfect supercell for the step to the valence-band top (72 atoms, 1 k-point): 26 s on 16 vCPUs (Intel Xeon).", "Our DFT code, HSE06 single point with band edges for the step to the valence-band top (12 atoms, 125 k-points): 22 s on 16 vCPUs (Intel Xeon).", "Its runs, timed or not, include those on the perfect crystal, and the semilocal search for the defect's structures."]}}